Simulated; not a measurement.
{"formula": "SrMn2As2", "space_group": "I4/mmm", "property": "lattice thermal conductivity", "of": {"temperature_K": 300}, "method": {"name": "the phonons' Boltzmann equation with three-phonon, four-phonon and isotope scattering but none by spins, and wave-like tunnelling between branches, on forces from r²SCAN", "program": "The DFT code, phono3py 4.13 and FourPhonon 1.3, with our own scripts for the force constants", "known_error": "In our test of r²SCAN near 300 K on 44 crystals that are bonded in three dimensions, it lay typically 13% above single crystals' measured values and 50% above polycrystals', and one in ten was off by a factor of 2. None of those was a metal or a magnet, or held hydrogen."}, "notes": ["The crystal is taken as perfectly ordered, and any mixing of its elements on one kind of site, as in a solid solution, would usually lower the conductivity, and greatly if their masses differ widely.", "The conductivity is a mean over directions, for the perfect lattice as it is at 0 K, whether or not that survives to this temperature.", "The force constants were fitted to the forces in 102 randomly displaced supercells, with Born charges found by perturbation theory with PBEsol+U, on the crystal as relaxed in that, with a U of 3.9 eV on Mn.", "The forces are those of the antiferromagnetic state that was calculated, at 0 K. Heat that the spins carry is left out, and so is their scattering of phonons. That scattering would lower the lattice's part, above all where the spins are disordered. In our test at 300 K, MnF₂, MnO and MnTe, and NiO and Fe₂O₃ with a U, came out at 0.7 to 1.4 times their measured conductivities, but Cr₂O₃ at 3.4 times.", "The strongest bonds set the cubic forces' share, which says little of a loosely held atom.", "The carriers' medians are weighted by the heat that each mode carries, and that of the free path needn't be the product of the other two. These medians follow whichever modes still carry the heat, so more scattering can raise them.", "The carriers' speed along a direction is only its part that way, and the figures that name no direction are of the mean.", "Branches are counted from the lowest at each wavevector.", "The phonons' mesh has 2,890 wavevectors, and a listed mode's share of the heat is that of all its equivalent wavevectors together. The modes nearest Γ also stand for the longer waves that the mesh misses, so their shares, and those of the lowest frequencies, depend on the mesh. The four-phonon rates are sampled at random, so the lifetime and share of a mode that is scattered mostly that way can be far off.", "Tunnelling between branches is in the conductivity, and is left out of the shares of the heat and of the medians.", "The heat capacity and the diffusivity too are the vibrations' alone.", "Wavevectors q are in the reciprocal axes of the conventional cell.", "The remaining notes are on the crystal's structure and ground state.", "r²SCAN can choose the wrong magnetic order, or give one to a crystal that really has none."], "caution": "The crystal's structure or ground state is in some doubt; see the notes after the results.", "values": {"conductivity_W_per_m_K": 3.3, "conductivity_by_axis_W_per_m_K": {"a": 4.0, "b": 4.0, "c": 1.8}, "isotopically_pure_conductivity_W_per_m_K": 3.3, "conductivity_in_100_nm_grains_W_per_m_K": 2.5, "conductivity_by_axis_within_one_100_nm_grain_W_per_m_K": {"a": 3.2, "b": 3.2, "c": 1.3}, "frequency_below_which_heat_is_carried_in_100_nm_grains_cm-1": {"50%": 69, "90%": 196}, "percent_of_heat_by_the_lowest_three_branches_in_100_nm_grains": 56, "lattice_thermal_diffusivity_mm2_per_s": 1.8, "isochoric_heat_capacity_MJ_per_m3_K": 1.81, "heat_carriers": {"median_free_path_nm": 11, "median_speed_km_per_s": 2.0, "median_lifetime_ps": 5.5, "percent_of_heat_capacity_that_carries_half_the_heat": 3.0}, "heat_carriers_along_the_best_direction": {"median_speed_km_per_s": 1.4, "median_lifetime_ps": 4.9, "percent_of_heat_capacity_that_carries_half_the_heat": 2.6}, "heat_carriers_along_the_worst_direction": {"median_speed_km_per_s": 1.8, "median_lifetime_ps": 9.9, "percent_of_heat_capacity_that_carries_half_the_heat": 0.35}, "frequency_below_which_heat_is_carried_cm-1": {"50%": 58, "90%": 186}, "percent_of_heat_by_frequency_cm-1": {"0 to 25": 18, "25 to 50": 25, "50 to 75": 20, "75 to 100": 12, "100 to 125": 7, "125 to 150": 3, "150 to 175": 2, "175 to 200": 5, "200 to 225": 4, "over 225": 3}, "percent_of_heat_by_branch": {"1": 12, "2": 30, "3": 23, "4": 5, "5": 5, "6": 5, "7 to 15": 20}, "modes_that_carry_the_most_heat": [{"branch": 3, "at": "q = (1/17, 0, 0)", "equivalent_wavevectors": 4, "frequency_cm-1": 22, "speed_km_per_s": 4.5, "lifetime_ps": 77, "percent_of_heat": 5.0}, {"branch": 2, "at": "q = (1/17, 0, 1/5)", "equivalent_wavevectors": 8, "frequency_cm-1": 17, "speed_km_per_s": 2.5, "lifetime_ps": 94, "percent_of_heat": 3.2}, {"branch": 2, "at": "q = (1/17, 1/17, 0)", "equivalent_wavevectors": 4, "frequency_cm-1": 21, "speed_km_per_s": 3.0, "lifetime_ps": 120, "percent_of_heat": 2.8}, {"branch": 3, "at": "q = (0, 0, 1/5)", "equivalent_wavevectors": 2, "frequency_cm-1": 20, "speed_km_per_s": 3.9, "lifetime_ps": 63, "percent_of_heat": 1.6}, {"branch": 3, "at": "q = (2/17, 1/17, 1/5)", "equivalent_wavevectors": 16, "frequency_cm-1": 47, "speed_km_per_s": 3.9, "lifetime_ps": 9.7, "percent_of_heat": 1.2}, {"branch": 3, "at": "q = (1/17, 1/17, 0)", "equivalent_wavevectors": 4, "frequency_cm-1": 28, "speed_km_per_s": 4.1, "lifetime_ps": 27, "percent_of_heat": 1.2}, {"branch": 3, "at": "q = (2/17, 1/17, 0)", "equivalent_wavevectors": 8, "frequency_cm-1": 46, "speed_km_per_s": 4.0, "lifetime_ps": 15, "percent_of_heat": 1.1}, {"branch": 2, "at": "q = (1/17, 0, 0)", "equivalent_wavevectors": 4, "frequency_cm-1": 11, "speed_km_per_s": 2.4, "lifetime_ps": 60, "percent_of_heat": 1.1}], "heat_capacity_weighted_anharmonic_linewidth_percent_of_frequency": 1.7, "cubic_forces_at_classical_thermal_displacements_percent_of_harmonic": 21, "four_phonon_percent_of_heat_carrying_phonons_scattering": 17, "tunnelling_percent_of_conductivity": 3}, "structure": {"cell": {"a": 4.085, "c": 13.083}, "sites": [["Sr", "2a", 0, 0, 0], ["Mn", "4d", 0, 0.5, 0.25], ["As", "4e", 0, 0, 0.3651]], "relaxed_in": "r²SCAN", "starting_structure": "a calculated one from the Open Quantum Materials Database"}, "ground_state": {"method": "r²SCAN", "program": "dft", "energy_above_hull_meV_per_atom": 0, "magnetic_order": "antiferromagnetic"}, "notes_on_the_results": {"notes": ["The conductivity would be 24% higher without four-phonon scattering, and 5% lower in the relaxation-time approximation.", "Our own correction for the longest sound waves, which phono3py's mesh samples poorly, gives 7% of the conductivity.", "The grains' walls are taken to scatter every phonon. The conductivity in grains includes 0.10 W/(m K) of tunnelling, which was calculated again with the walls' scattering added to the modes' widths. The values by axis within one grain include tunnelling.", "By the fitted force constants, the lowest optical mode at Γ is 73 cm⁻¹, moving the atoms mostly perpendicular to c, with 75% of its kinetic energy on Sr, 13% on Mn and 12% on As; and the lowest mode of the waves that double the cell, at the zone-boundary point q = (0, 0, 1), is 28 cm⁻¹, moving the atoms mostly perpendicular to c, with 56% of its kinetic energy on As and 44% on Mn. Under 40 cm⁻¹ the fit can be off by tens of cm⁻¹, and can hide a weak instability. A mode can be low because its atoms are heavy, so these shares needn't show which atom is held most loosely.", "A separate calculation of its harmonic spectrum, by frozen waves, found no imaginary mode at its own wavevectors.", "The remaining notes are on the crystal's structure and ground state.", "Without a U, the gap in r²SCAN of a compound with moments on an open d shell can be several times too narrow."]}, "run_times": {"this_property": ["Drawing of randomly displaced supercells: 1 s on 4 vCPUs (AMD EPYC).", "r²SCAN single point, 74 runs (spin-polarised): from 10 s (30 atoms, 8 k-points) to 43 s (30 atoms, 36 k-points) on 16 vCPUs (AMD EPYC), summing to 19 min.", "r²SCAN single point, 32 runs (spin-polarised): from 23 s (20 atoms, 12 k-points) to 35 s (25 atoms, 2×2×2 k-mesh) on 4 vCPUs (AMD EPYC), summing to 16 min.", "PBEsol+U single point, 3 runs (5 atoms, spin-polarised): from 7 s (100 k-points) to 13 s (512 k-points) on 4 vCPUs (AMD EPYC), summing to 32 s.", "PBEsol+U relaxation (5 atoms, 147 k-points, spin-polarised, 5 steps): 13 s on 4 vCPUs (AMD EPYC).", "PBEsol+U single point with band energies, 4 runs (5 atoms, 400 k-points, spin-polarised): from 11 s (bands at 11 k-points) to 22 s (bands at 112 k-points) on 4 vCPUs (AMD EPYC), summing to 59 s.", "PBEsol+U DFPT permittivity and Born charges with their ground state (5 atoms, 243 k-points, 576-point k-mesh for the density and further k-points of its own for the field's response, spin-polarised): 32 s on 16 vCPUs (AMD EPYC).", "phono3py and FourPhonon, phonon Boltzmann transport with three-phonon scattering and randomly sampled four-phonon processes, after a fit of force constants to given forces (5 atoms, 2,890 three-phonon q-points): 3.0 min on 16 vCPUs (AMD EPYC).", "Together these used 7.3 vCPU-hours."]}}